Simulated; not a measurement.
{"formula": "Ag2VF8", "space_group": "C2/m", "property": "relaxed structure and formation energy", "method": {"name": "r²SCAN+rVV10", "program": "dft", "known_error": "On layered crystals in our tests, it missed measured formation enthalpies by 0.08 eV per atom and volumes by 1.9% on average; but in 131 F-rich crystals, r²SCAN+rVV10, mostly without a U, made every volume smaller than the measured one, by 6% on average. Its competing phases and elements may have used one too. Put on one zero, their energies agreed within 0.13 meV per atom in nine of ten, but about one magnetic run in fifty ended in another state."}, "notes": ["A learned potential took the relaxation's first steps, and DFT finished it. No distortion of lower symmetry was looked for, except any that an order of spins or orbitals brings, so the crystal may be unstable against one.", "The hull is built from a list of measured and predicted phases of these elements, in the same method. Most of those were relaxed by a learned potential and then loosely by DFT, which in a few left the potential's cell as it was.", "In our tests the cohesive energies of 22 transition metals missed by 0.4 eV per atom on average, and a compound carries its elements' errors in proportion.", "The states at the Fermi level are averaged over about 0.1 eV.", "A label such as F1 counts that element's sites, in the structure's order.", "The formation energy is relative to fcc Ag, bcc V and F₂ molecules.", "Our list of phases has no other structure of this formula, so none was compared.", "Without a U, r²SCAN+rVV10 can turn an insulating oxide or halide with moments into a metal.", "r²SCAN+rVV10 can give a metal moments that are too large, or that the real one lacks, and can choose the wrong order."], "caution": "Some of these results are doubtful; see the notes after them.", "structure": {"cell": {"a": 9.34, "b": 7.376, "c": 4.392, "beta": 105.76}, "sites": [["Ag", "4i", 0.3576, 0, 0.6768], ["V", "2a", 0, 0, 0], ["F", "4i", 0.1196, 0, 0.7487], ["F", "4i", 0.392, 0, 0.2007], ["F", "8j", 0.1145, 0.1713, 0.2353]], "relaxed_in": "r²SCAN+rVV10", "before_relaxation": {"source": "a calculated one from the Alexandria database", "space_group": "C2/m", "cell": {"a": 9.944, "b": 7.692, "c": 4.465, "beta": 91.67}, "sites": [["Ag", "4i", 0.3734, 0, 0.7495], ["V", "2a", 0, 0, 0], ["F", "4i", 0.1445, 0, 0.7526], ["F", "4i", 0.3966, 0, 0.2521], ["F", "8j", 0.0828, 0.1679, 0.2227]]}}, "values": {"formation_energy_eV_per_atom": -2.196, "energy_above_hull_meV_per_atom": 41, "cohesive_energy_eV_per_atom": 3.87, "band_gap_eV": 0.0, "states_at_fermi_level_per_eV_per_atom": 0.12, "unenhanced_sommerfeld_coefficient_mJ_per_K2_per_mol_of_atoms": 0.27, "density_g_per_cm3": 4.77, "volume_Å3_per_atom": 13.24, "magnetic_order": "ferromagnetic", "kind_of_order_is_decided_in_this_method": false, "net_moment_μB_per_formula_unit": 1.0, "dimensions_of_bonding": 3, "is_polar": false, "nearest_neighbours_Å": {"V–F": 1.77, "Ag–F": 2.2}, "neighbours": {"Ag": "8 F (6 at 2.20 to 2.46 and 2 at 2.85 Å) [distorted AgF₈ triangular dodecahedron]", "V": "6 F (2 at 1.77 and 4 at 1.79 Å) [VF₆ octahedron]", "F1": "1 V at 1.77 Å and 1 Ag at 2.33 Å (V–F–Ag 151°)", "F2": "3 Ag (1 at 2.20, 1 at 2.24 and 1 at 2.25 Å)", "F3": "1 V at 1.79 Å and 2 Ag at 2.46 and 2.85 Å"}, "shortest_distances_of_other_pairs_Å": {"Ag–Ag": 3.32, "Ag–V": 3.82}, "lowest_mixture_of_other_formulas": [{"formula": "AgVF6", "space_group": "R-3", "share_of_atoms": 0.727, "formation_energy_eV_per_atom": -2.573, "structure_is_from": "Alexandria"}, {"formula": "AgF2", "space_group": "Pbca", "share_of_atoms": 0.273, "formation_energy_eV_per_atom": -1.343, "structure_is_from": "the Materials Project"}], "energy_above_that_mixture_meV_per_atom": 41}, "notes_on_the_results": {"notes": ["The crystal's relaxation moved far from the starting structure.", "Through its 8 F, Ag shares edges with 4 Ag and 1 V, and corners with 2 Ag and 3 V. Through its 6 F, V shares edges with 2 Ag, and corners with 6 Ag.", "The magnetic order is undecided, since the lowest states are too close to rank with confidence."]}, "run_times": {"relaxation_and_ground_state": ["The learned potential PET-OMat, first guess at the structure, which DFT may not use (11 atoms): 10 s on 4 vCPUs (AMD EPYC).", "r²SCAN+rVV10 single point, 2 runs (11 atoms): 10 s (200 k-points, light settings) and 15 s (54 k-points, spin-polarised) on 4 vCPUs (AMD EPYC).", "r²SCAN+rVV10 single point, 20 runs (spin-polarised): from 7 s (11 atoms, 200 k-points, light settings) to 42 s (22 atoms, 330 k-points) on 16 vCPUs (AMD EPYC), summing to 4.7 min.", "r²SCAN+rVV10 relaxation, 4 runs (spin-polarised): from 29 s (11 atoms, 288 k-points, 6 steps) to 94 s (22 atoms, 112 k-points, 14 steps) on 16 vCPUs (AMD EPYC), summing to 3.5 min.", "r²SCAN+rVV10 single point with band energies, 3 runs (11 atoms, 660 k-points, spin-polarised): from 17 s (bands at 15 k-points) to 30 s (bands at 436 k-points) on 16 vCPUs (AMD EPYC), summing to 71 s.", "Together these used 2.5 vCPU-hours."]}}